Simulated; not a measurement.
{"film": "amorphous InGaZnO₄ of low density (5.53 g/cm³)", "defect": "one added H", "method": "Plane-wave PAW DFT in VASP 6.6.1, with the potentials In_d, Ga_d_GW, Zn, O and H, at 450 eV, in a periodic amorphous cell of about 72 metal atoms, made self-consistent at the one k-point (¼, ¼, ¼). Each run begins with a rough one in PBEsol, which in a charged cell gives a BRMIX warning, as it starts from neutral atoms. Every run is a single point at a structure that r²SCAN relaxed in our DFT code, in a cell that a learned potential had quenched. A defect's structure is a minimum from a search about one site. It needn't be the lowest there, nor its charge the stable one. The cell has one defect for about 100 O, and a uniform background cancels any charge. Its O are matched to the perfect film's by the least movement, which also names any vacant site, and a distance from the defect is from the nearest of that site and its H. r²SCAN and LAK are meta-GGAs, and HSE06 is a screened hybrid. A quadrupole coupling, as NMR sees it, is C_Q = eQV_zz/h, where V_zz is the largest principal value in size of the electric field gradient at the nucleus, with the atoms at rest and no spin. η is that tensor's asymmetry, from 0 to 1, and near 1 the sign of C_Q means little. Q is 2.85783 for ²H, −25.58 for ¹⁷O, 772 for ¹¹⁵In, 107 for ⁷¹Ga and 122 for ⁶⁷Zn, in mb (Pyykkö, Mol. Phys. 116, 1328, 2018), the last good to 8%. The cores are frozen, so their polarisation is left out. The atoms described are any H, any hydroxyl's O, the nearest metal to any H on metal and, where electrons are trapped, the nearby metal or pair of metals whose spheres gain most s electrons in r²SCAN. Beside an H, those must also match the metals that hold the electrons in our DFT code. If that leaves no O or no metal, the most changed one is added, which is that within 4 Å whose 1s level the defect moves most, up or down. In, Ga and Zn count as bonded to O within 2.65, 2.35 and 2.5 Å, and to H within 2.45, 2.2 and 2.25, and H to O within 1.3.", "film's_making": "The film is modelled by 8 cubic, periodic and stoichiometric cells of 168 atoms, with no surface and no hydrogen of their own. A learned potential cooled each from a melt, at 10 K/ps from 1,900 to 700 K, in a swollen box that it then released, which left it less dense, with wider voids. r²SCAN relaxed the cells to zero pressure, though a cube keeps a shear stress of about 1 GPa, and aged them: it put a vacancy (neutral, and +2) or a proton at each O, or a hydride beside each metal atom, relaxed, undid that and relaxed again, and kept any form that was over 0.04 eV lower with no O–O or metal–metal bond. A wider search can still find lower ones. A sputtered or ALD film isn't made so, and its structure may differ.", "known_errors": "Against PySCF's r²SCAN with all electrons in 11 small molecules, the gradients at In, Ga and Zn were on average 10 to 12% too small with the usual potentials, and 2 to 4% with semicore ones, which free the next s and p shells. With either they were about 4% too small at O, and 3% too large at H. In four cells of amorphous InGaZnO₄, semicore potentials raised In's by 10%, Ga's by 9% and Zn's by 4%. No value here is corrected for that. In five defects' cells with the usual potentials, a cutoff of 600 eV or four k-points moved an element's in r²SCAN by under 1% on average. No larger cell was tried, and no second code has repeated a film.", "lab_check": "Against seven measured couplings of Zn, Ga and O in crystalline oxides and hydroxides, r²SCAN's median miss was 20%, which misses our bar of 15%, LAK's 20% and HSE06's 18%. r²SCAN's were 20 to 26% too small at three Ga, 43% at the one Zn, and up to 17% too large at three O. With semicore potentials, which we tried afterwards, its median miss was 18%. We found none at In or H, or in a film.", "series": "Quadrupole couplings: added H atoms in amorphous InGaZnO₄ of low density (5.53 g/cm³)", "cell": {"name": "cell 6, site 164", "atoms_with_no_defect": "In24 Ga24 Zn24 O96", "side_Å": 13.27, "film's_density_g/cm³": 5.53}, "charge": "+1", "hydrogen_is": "a hydroxyl", "atoms_within_4_Å_of_the_defect_or_described_below,_by_their_numbers_in_this_cell,_xyz_in_Å": "H 168: 0.00 0.00 0.00; O 153: 0.76 0.39 0.55; O 80: -0.88 -0.52 -1.16; Zn 48: 0.60 2.19 -0.26; Ga 45: 0.55 -1.29 -2.08; In 17: 0.49 -0.32 2.56; Zn 69: -2.30 -1.58 -0.35; In 13: 2.48 -1.40 0.37; O 87: 0.97 -2.15 1.76; Zn 63: -1.56 0.91 -2.36; O 166: -0.48 2.46 -1.90; O 129: -1.50 0.05 2.80; O 100: 1.61 -2.49 -1.17; O 140: 1.62 -0.07 -2.90; O 164: -2.02 -2.49 1.37; O 122: 2.53 2.47 -0.63; Ga 43: -0.42 -3.35 1.43; O 103: 3.63 -0.02 -0.61; O 108: -3.68 -0.44 0.45; O 105: -0.25 3.68 0.66; O 150: 3.06 0.03 2.27; Zn 51: 3.04 1.06 -2.25", "nuclei": [{"nucleus": "²H of atom 168", "is": "a hydroxyl's H", "neighbours_(and_how_many_O_each_metal_has)": "nearest O at 1.020 and 1.55 Å; its O has Zn at 1.98 Å (4 O), In at 2.15 Å (5 O), In at 2.49 Å (6 O)", "C_Q_MHz": {"r²SCAN": 0.152, "LAK": 0.148, "HSE06": 0.152}, "η": {"r²SCAN": 0.05, "LAK": 0.05, "HSE06": 0.05}}, {"nucleus": "¹⁷O of atom 153", "is": "a hydroxyl's O", "neighbours_(and_how_many_O_each_metal_has)": "Zn at 1.98 Å (4 O), In at 2.15 Å (5 O), In at 2.49 Å (6 O); H at 1.020 Å", "from_the_defect_Å": 1.02, "in_the_perfect_film": "Zn at 1.91 Å (4 O), In at 2.05 Å (4 O), In at 2.25 Å (6 O), In at 2.52 Å (6 O)", "moved_from_there_Å": 0.52, "in_the_perfect_film_in_r²SCAN": {"C_Q_MHz": 3.83, "η": 0.24}, "C_Q_MHz": {"r²SCAN": -3.21, "LAK": -3.49, "HSE06": -3.24}, "η": {"r²SCAN": 0.83, "LAK": 0.67, "HSE06": 0.86}}, {"nucleus": "¹¹⁵In of atom 17", "is": "the most changed metal within 4 Å", "neighbours": "O at 2.04, 2.05, 2.06, 2.15 and 2.62 Å; nearest metal In at 3.15 Å", "from_the_defect_Å": 2.63, "in_the_perfect_film": "O at 2.03, 2.05, 2.08 and 2.08 Å; nearest metal In at 3.08 Å", "moved_from_there_Å": 0.2, "in_the_perfect_film_in_r²SCAN": {"C_Q_MHz": -188, "η": 0.7}, "C_Q_MHz": {"r²SCAN": 261, "LAK": 257, "HSE06": 280}, "η": {"r²SCAN": 0.91, "LAK": 0.91, "HSE06": 0.9}}], "other_atoms_within_4_Å": {"columns": "the atom (and its neighbours), its distance from the defect in Å, C_Q in MHz in the perfect film in r²SCAN, the same here in r²SCAN, LAK and HSE06, and η here in r²SCAN", "rows": ["O 80 (GaZn2) 1.55 4.52 3.10 2.95 3.19 0.64", "Zn 48 (4 O) 2.29 -23.7 -12.9 -13.1 -13.4 0.28", "Ga 45 (4 O) 2.50 11.2 7.1 7.1 7.3 0.69", "Zn 69 (4 O) 2.81 12.8 -11.5 -11.7 -12.0 0.78", "In 13 (6 O) 2.87 135 224 222 235 0.61", "O 87 (In2Ga) 2.95 4.20 4.66 4.32 4.88 0.38", "Zn 63 (4 O) 2.97 -7.6 4.5 4.7 4.6 0.76", "O 166 (In2Zn2) 3.15 1.72 1.65 1.58 1.74 0.57", "O 129 (In2Zn) 3.18 4.54 4.66 4.13 4.92 0.83", "O 100 (InGa2) 3.18 5.63 5.69 5.28 5.89 0.44", "O 140 (GaZn2) 3.32 4.63 4.83 4.47 4.98 0.29", "O 164 (InGaZn, was InGaZn2) 3.49 4.08 4.22 4.05 4.36 0.81", "O 122 (In2Zn2) 3.59 -3.16 3.59 3.39 3.72 0.82", "Ga 43 (4 O) 3.67 -17.5 -19.4 -19.5 -20.3 0.62", "O 103 (In2GaZn) 3.68 -3.04 -3.28 -3.06 -3.44 0.47", "O 108 (InGaZn) 3.73 5.26 5.28 4.79 5.51 0.77", "O 105 (InGaZn2) 3.75 2.75 2.99 2.73 3.08 0.42", "O 150 (In3GaZn, was In2GaZn) 3.81 -2.83 -1.92 -1.83 -2.01 0.70", "Zn 51 (5 O) 3.93 17.2 21.3 21.9 21.6 0.36"]}, "run_times": ["r²SCAN ground state, with core levels and field gradients, in VASP, 2 runs (168 to 169 atoms): 590 to 847 s each on 16 vCPUs (Intel Xeon).", "LAK ground state, with core levels and field gradients, in VASP (169 atoms): 982 s on 16 vCPUs (Intel Xeon).", "HSE06 ground state, with core levels and field gradients, in VASP (169 atoms): 2,759 s on 16 vCPUs (Intel Xeon)."]}